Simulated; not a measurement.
{"step": "Cu(CH3N(CH2)CH2CH(CH3)O)* → Cu* + CH3N(CH2)CH2CH(CH3)O*", "face": "θ-CuAl₂(101)", "about": "Part of a network of reactions for the thermal atomic layer deposition of CuAl2 on itself. The slab was cut from the crystal at rev-vdW-DF2's lattice (a = 6.044, c = 4.870 Å), and is 6.3 Å thick, with its lowest 42% of atoms held and Al and Cu outermost. In rev-vdW-DF2 its surface energy is 20% above that of the lowest face that was tried, (001), at chemical potentials midway between those of the film's equilibria with its two neighbouring solids. In rev-vdW-DF2's tests of this slab with Cl, CO and an adatom, a finer k-mesh than the energies' moved an energy of adsorption by up to 0.03 eV (2.5%), a wider cell (where the site was the same) by 0.01 eV (1.1%), and more held layers by 0.11 eV (10.4%), where the percentages are of those energies' mean size. By rev-vdW-DF2's static energies this ending would take up more Al even at the film's Al-poor limit, so a lone fragment here binds to a face that would probably be partly covered. The film is taken to be this form of the crystal, though it may grow in another, or be amorphous.", "method": "Plane-wave PAW DFT in our DFT code. rev-vdW-DF2 made the structures and vibrations, from starts that learned potentials proposed, and r²SCAN+rVV10, optB88-vdW and RPBE are single points on those structures. optB88-vdW is close kin to rev-vdW-DF2, so their agreement shows little, and RPBE has no dispersion, so it binds large fragments too weakly. A star marks what is adsorbed. Each fragment is alone in its cell on a clean face, where a film that grows is crowded and rough. Energies are electronic, with no zero-point energy unless they say so. The slab is Al48Cu24, with its lowest 30 atoms held, in a cell of 1.41 nm² by 25 Å, with a dipole correction. Its k-mesh is 2×2 shifted for structures and 3×3 shifted for energies, which are extrapolated from a Gaussian smearing of 0.2 eV. Each energy had a search for lower electronic states. rev-vdW-DF2's also tested for a magnet, and the other methods have spin only where it found one. Wavenumbers are with the slab held still, so by the reduced mass the stretch of a bond to one of its atoms is too low, by up to about half where that atom is much the lighter. Reactants and products are each at their lowest found, and apart, from runs that aren't among those timed here. Atoms count as bonded within 1.22 times the sum of their covalent radii plus 0.1 Å, and hollows of different stacking aren't told apart.", "search": "The learned potential PET-MAD began 32 scans, and refined the lowest, which it also tried at 24 other places. Another learned potential climbed from 32 copies of the lowest tops. DFT tried 3 of the lowest paths, and a lower one may exist. Moves between sites and conformers are taken to be faster than the step. One calculator jumped between all these structures, which is the likely cause of any warning on its trajectory's energy.", "known_errors": ["Against 15 barriers of small molecules on Ru, Rh, Ir and NiAl, derived from measurements (three are those of functionals that match molecular beams, one of them RPBE), the mean absolute error was 0.41 eV (46% of the mean size) in rev-vdW-DF2, 0.50 (55%) in r²SCAN+rVV10, 0.35 (39%) in optB88-vdW and 0.16 (18%) in RPBE. On average rev-vdW-DF2 put the 7 from the gas 0.56 eV (77%) too low, the 5 splittings on the surface 0.29 eV (31%) too low and the 3 recombinations 0.28 eV (22%) too high. In rev-vdW-DF2, 29 differences between them of over 0.2 eV (0.87 on average) were 58% off, and 86% had the right sign. So rev-vdW-DF2 missed our pass mark (0.2 eV and 25%, with differences under 50% off and 85% right in sign). RPBE met it. Trends between faces are barely tested. No measured case had a halogen, a precursor or a large ligand, or was on Mo or a silicide.", "In all 26 whole reactions that were checked against tabulated enthalpies (of metal halides, carbonyls and RuO₄), all four methods put the way from the gaseous precursor to the film too far uphill, by a mean 1.6 to 1.9 eV a molecule (47% to 57% of the mean size). Their spread doesn't show this error, and how it's shared among the steps is unknown.", "A random 162 steps were searched again on PET-MAD alone, about three times as hard and from another seed. In rev-vdW-DF2 its top was over 0.1 eV lower (about 14% of a typical barrier) in 24, and that much higher in 11. Only 10 of the lower ones were converged saddles that lead to the products, and those were at most 0.5 eV lower.", "As a test of the program alone, VASP made r²SCAN+rVV10 single points on the same structures for 1099 steps of smaller fragments without spin. Its barriers differed from our DFT code's by a mean 0.004 eV (0.6% of their mean size), and by at most 0.03."], "outcome": "The top is a saddle that was converged on DFT's forces, with a negative curvature along its mode. DFT relaxations from its two sides gave the structures before and after it. Those could stop at 0.05 eV/Å, so either may be a shelf and no true minimum.", "top_above_the_reactants_eV": {"rev-vdW-DF2": 0.63, "r²SCAN+rVV10": 0.7, "optB88-vdW": 0.6, "RPBE": 0.63, "range": "0.10 eV, 16% of their mean size (0.10 eV without RPBE)"}, "reaction_energy_eV": {"rev-vdW-DF2": 0.08, "r²SCAN+rVV10": 0.13, "optB88-vdW": 0.07, "RPBE": 0.13, "range": "0.06 eV, 59% of their mean size (0.06 eV without RPBE)", "signs": "agree"}, "rates": {"about": "By transition-state theory, at kT/h over the highest in free energy of the top and the two sides, with no tunnelling, diffusion or count of equivalent paths. Where two fragments meet, a constant is per site, and is to be multiplied by both coverages. The adsorbate's atoms vibrate harmonically on a rigid slab, with imaginary modes and those under 50 cm⁻¹ raised to that, which understates the entropy of what is loosely bound.", "°C": [200, 300, 400], "forward": {"rev-vdW-DF2_zero_point_change_to_the_top_eV": -0.03, "rev-vdW-DF2_prefactor_over_the_top_at_300_°C_per_s": "2.5e+12", "log10_rate_constant_per_s": {"rev-vdW-DF2": [5.9, 7.1, 7.9], "r²SCAN+rVV10": [5.2, 6.5, 7.4], "optB88-vdW": [6.2, 7.3, 8.1], "RPBE": [6.0, 7.1, 7.9], "range": [1.0, 0.8, 0.7], "range_without_RPBE": [1.0, 0.8, 0.7]}}, "backward": {"rev-vdW-DF2_zero_point_change_to_the_top_eV": -0.02, "rev-vdW-DF2_prefactor_over_the_top_at_300_°C_per_s": "3.0e+12", "log10_rate_constant_per_s": {"rev-vdW-DF2": [6.7, 7.7, 8.4], "r²SCAN+rVV10": [6.6, 7.6, 8.4], "optB88-vdW": [7.0, 7.9, 8.6], "RPBE": [7.3, 8.2, 8.9], "range": [0.7, 0.6, 0.5], "range_without_RPBE": [0.4, 0.3, 0.2]}}}, "in_rev-vdW-DF2": {"apart": {"Cu(CH3N(CH2)CH2CH(CH3)O)*": "Cu to 5 Al and 1 Cu; C to 1 Al; N to 1 Al; O to 1 Al and 1 Cu", "Cu*": "Cu to 5 Al and 1 Cu", "CH3N(CH2)CH2CH(CH3)O*": "C to 1 Al; N to 1 Al; O to 2 Al"}, "along_the_path": {"before": {"eV_against_the_top_on_the_structures_mesh": -0.35, "parting_Cu1–O19_Å": 2.06, "bonded": "Cu to 5 Al and 1 Cu; C to 1 Al; N to 1 Al; O to 1 Al"}, "top": {"eV_against_the_top_on_the_structures_mesh": 0.0, "parting_Cu1–O19_Å": 3.07, "bonded": "Cu to 5 Al and 1 Cu; C to 1 Al; N to 1 Al; O to 1 Al"}, "after": {"eV_against_the_top_on_the_structures_mesh": -0.01, "parting_Cu1–O19_Å": 3.33, "bonded": "Cu to 5 Al and 1 Cu; C to 1 Al; N to 1 Al; O to 1 Al"}}, "at_the_top": {"bonds_to_the_slab_Å": {"Cu1–Al(s)": [2.33, 2.53, 2.54, 2.56, 2.58], "Cu1–Cu(s)": [2.52], "C2–Al(s)": [2.04], "N5–Al(s)": [2.14], "O19–Al(s)": [1.74]}, "own_bonds_Å": {"C2–N5": 1.51, "N5–C6": 1.49, "N5–C10": 1.51, "C10–C13": 1.55, "C13–C15": 1.53, "C13–O19": 1.42}, "bader_charge_e": -2.79, "bader_charges_e": {"Cu1": -1.17, "C2": -0.37, "N5": -1.1, "C6": 0.28, "C10": 0.26, "C13": 0.55, "C15": 0.03, "O19": -1.34}, "work_function_eV": {"clean": 4.6, "with_it": 3.96}, "d_band_centre_of_the_bonded_atoms_when_clean_eV": -3.3, "largest_move_of_a_slab_atom_Å": 0.74, "wavenumbers_cm-1": "64i 48 89 117 131 139 158 184 205 229 244 267 279 323 366 410 463 490 560 587 613 810 857 890 919 967 1001 1067 1086 1098 1104 1134 1171 1219 1261 1280 1321 1344 1358 1383 1401 1412 1431 1433 1442 1446 2852 2893 2897 2918 2938 2942 2952 2999 3006 3024 3032", "structure_Å": "Cu1 0.00 0.00 0.14; C2 -3.94 2.82 1.70; H3 -3.62 3.87 1.61; H4 -4.59 2.76 2.60; N5 -2.71 1.99 1.94; C6 -1.80 2.72 2.87; H7 -2.32 2.90 3.83; H8 -1.52 3.68 2.42; H9 -0.89 2.14 3.05; C10 -3.15 0.71 2.60; H11 -3.94 0.27 1.97; H12 -3.62 1.02 3.55; C13 -2.09 -0.38 2.88; H14 -1.08 0.09 2.91; C15 -2.35 -1.01 4.25; H16 -2.26 -0.27 5.05; H17 -3.36 -1.45 4.27; H18 -1.62 -1.82 4.42; O19 -2.07 -1.42 1.92; Al(s) 0.34 0.60 -2.08; Al(s) 1.45 -1.95 -0.67; Al(s) -1.84 1.81 -0.01; Cu(s) 2.46 0.37 -0.24; Al(s) -2.12 -1.40 0.17; Al(s) 0.95 2.35 0.07; Al(s) -4.97 2.54 -0.03"}}, "doubts": ["Some of these results are doubtful; see the notes after them."], "notes_on_the_results": {"doubts": ["Cu(CH3N(CH2)CH2CH(CH3)O)* moves an atom of the slab by 0.86 Å, so it doesn't simply lie on the face as that was cut.", "CH3N(CH2)CH2CH(CH3)O* moves an atom of the slab by 0.8 Å, so it doesn't simply lie on the face as that was cut."]}, "run_times": ["a search for a fragment's poses with the learned potential PET-MAD (91 atoms): 769 s on 16 vCPUs (Intel Xeon).", "a search for a step's saddles with the learned potential PET-MAD (91 atoms): 1,681 s on 16 vCPUs (AMD EPYC).", "rev-vdW-DF2 search for a saddle and its ends in our DFT code, with the learned potential PET-MAD choosing the steps, 2 runs (91 atoms): 741 to 1,787 s each on 16 vCPUs (Intel Xeon).", "rev-vdW-DF2 relaxation of a slab in our DFT code (72 atoms): 53 s on 16 vCPUs (Intel Xeon).", "rev-vdW-DF2 single point on a slab in our DFT code, with a search for lower electronic states, 3 runs (72 to 91 atoms): 18 to 485 s each on 16 vCPUs (AMD EPYC, Intel Xeon).", "r²SCAN+rVV10 single point on a slab in our DFT code, with a search for lower electronic states, 2 runs (72 to 91 atoms): 322 to 480 s each on 16 vCPUs (Intel Xeon).", "optB88-vdW single point on a slab in our DFT code, with a search for lower electronic states, 2 runs (72 to 91 atoms): 32 to 151 s each on 16 vCPUs (Intel Xeon).", "RPBE single point on a slab in our DFT code, with a search for lower electronic states, 2 runs (72 to 91 atoms): 27 to 50 s each on 16 vCPUs (AMD EPYC, Intel Xeon).", "searches for saddles and their ends with a learned potential, and not DFT (91 atoms): 25 s on one shared H100.", "rev-vdW-DF2 force constants of an adsorbate by finite differences in our DFT code, 4 runs (91 atoms): 434 to 1,447 s each on 16 vCPUs (AMD EPYC, Intel Xeon)."]}